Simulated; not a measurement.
{"formula": "C16H16BrNO2", "space_group": "P-1", "property": "orbital make-up of the electronic states", "method": {"name": "r²SCAN+rVV10, with Löwdin's projections of the states", "program": "our DFT code", "known_error": "In our tests on 61 crystals, our DFT code and VASP agreed within 0.05 eV on a centre and 1 point on a share nine times in ten, but another choice of orbitals often changes a share by 10 to 60% of itself, and typically moves a centre by 0.1 eV, or by 0.3 for an early metal's d and 0.7 for a metal's p."}, "notes": ["Our DFT code projects the states on free atoms' orbitals, made orthogonal by Löwdin's method, and our own script averages over energy, so counts and shares are approximate.", "A shell's centre is the mean energy of the middle 80% of its filled states, over all its element's atoms, and its marks are the means around their 10% and 90% points. Its count includes its share of the bonds, so a formally empty shell has one too.", "What a shell has below the lowest energy that is counted, as in the 2s bands of N, O and F, is left out, so its count can be short.", "Energies are from the valence-band top, and states are counted down to −12 eV. A shell may have gaps between its marks, so its centre is a mean and needn't be a level. Weight in a distant band can pull a mark far out, and the centre too.", "The shares of the highest filled and the lowest empty state are means over any states that are degenerate with them. Those within 0.3 eV can differ, since a flatter band nearby can outweigh that state.", "The rest of the states lies in shells that aren't named, such as most elements' outer s, or in no orbital, as between the atoms.", "These states are calculated without spin–orbit coupling, which would split Br 4p.", "The remaining notes are on the crystal's structure and ground state.", "In a crystal of molecules, the gap in r²SCAN+rVV10 was typically 35 to 45% narrower than by G₀W₀ in our tests."], "values": {"filled_shells": {"C 2p": {"electrons_per_atom": 2.7, "centre_eV": -5.5, "lower_mark_eV": -9.6, "upper_mark_eV": -1.8}, "H 1s": {"electrons_per_atom": 0.7, "centre_eV": -5.83, "lower_mark_eV": -9.7, "upper_mark_eV": -2.3}, "O 2p": {"electrons_per_atom": 4.2, "centre_eV": -5.47, "lower_mark_eV": -9.5, "upper_mark_eV": -1.8}, "N 2p": {"electrons_per_atom": 3.4, "centre_eV": -4.17, "lower_mark_eV": -9.3, "upper_mark_eV": -0.5}, "Br 4p": {"electrons_per_atom": 5.1, "centre_eV": -2.51, "lower_mark_eV": -5.4, "upper_mark_eV": -1.7}}, "shares_within_0.3_eV_of_the_valence_band_top_percent": {"C 2p": 51, "O 2p": 28, "N 2p": 10, "H 1s": 9, "the rest": 3}, "shares_within_0.3_eV_of_the_conduction_band_bottom_percent": {"C 2p": 65, "Br 4p": 11, "H 1s": 6, "O 2p": 2, "N 2p": 1, "the rest": 15}, "shares_of_the_highest_filled_state_percent": {"C 2p": 59, "O 2p": 25, "H 1s": 9, "N 2p": 5, "Br 4p": 1, "the rest": 2}, "shares_of_the_lowest_empty_state_percent": {"C 2p": 61, "Br 4p": 11, "H 1s": 7, "O 2p": 3, "N 2p": 1, "the rest": 17}}, "structure": {"cell": {"a": 7.547, "b": 9.303, "c": 9.561, "alpha": 104.84, "beta": 93.64, "gamma": 92.47}, "sites": [["C", "2i", 0.0142, 0.1833, 0.1286], ["C", "2i", 0.078, 0.0861, 0.2215], ["C", "2i", 0.0713, 0.3253, 0.1508], ["C", "2i", 0.1602, 0.1714, 0.3703], ["C", "2i", 0.1952, 0.409, 0.2775], ["C", "2i", 0.274, 0.3097, 0.3661], ["C", "2i", 0.2923, 0.0806, 0.4346], ["C", "2i", 0.2928, 0.6276, 0.1834], ["C", "2i", 0.3407, 0.5038, 0.2346], ["C", "2i", 0.3455, 0.4349, 0.7832], ["C", "2i", 0.3952, 0.3147, 0.8307], ["C", "2i", 0.4059, 0.1244, 0.9309], ["C", "2i", 0.4271, 0.7145, 0.1501], ["C", "2i", 0.4233, 0.6542, 0.6918], ["C", "2i", 0.4742, 0.1385, 0.3991], ["C", "2i", 0.481, 0.5275, 0.7511], ["H", "2i", 0.0241, 0.3884, 0.0761], ["H", "2i", 0.0266, 0.9944, 0.7672], ["H", "2i", 0.0782, 0.8672, 0.9644], ["H", "2i", 0.1144, 0.4868, 0.35], ["H", "2i", 0.1828, 0.0189, 0.1681], ["H", "2i", 0.1547, 0.654, 0.1727], ["H", "2i", 0.2068, 0.4574, 0.7682], ["H", "2i", 0.2642, 0.9618, 0.3864], ["H", "2i", 0.2846, 0.1015, 0.5513], ["H", "2i", 0.3065, 0.3765, 0.479], ["H", "2i", 0.3174, 0.7106, 0.7537], ["H", "2i", 0.373, 0.0051, 0.8878], ["H", "2i", 0.3624, 0.6086, 0.5796], ["H", "2i", 0.3971, 0.1614, 0.0487], ["H", "2i", 0.4486, 0.799, 0.5001], ["H", "2i", 0.4448, 0.9498, 0.6562], ["O", "2i", 0.2889, 0.2047, 0.8596], ["O", "2i", 0.4161, 0.8416, 0.1031], ["N", "2i", 0.4318, 0.2388, 0.3074], ["Br", "2i", 0.0338, 0.7657, 0.5008]], "relaxed_in": "r²SCAN+rVV10", "starting_structure": "a measured one from the Crystallography Open Database"}, "ground_state": {"method": "r²SCAN+rVV10", "program": "our DFT code", "energy_above_hull_meV_per_atom": 252, "magnetic_order": "none"}, "notes_on_the_results": {"notes": ["The remaining notes are on the crystal's structure and ground state.", "Its volume ends 7% smaller than in the measured structure from which it began. The calculation leaves out thermal and zero-point expansion."]}, "run_times": {"this_property": ["Our DFT code, r²SCAN+rVV10 single point with density of states (72 atoms, 36 k-points, 336-point k-mesh for the density of states): 4.9 min on 16 vCPUs (Intel Xeon)."]}}